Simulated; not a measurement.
{"formula": "MgNiMnO(PO4)2", "space_group": "Pnma", "property": "magnetic ground state among collinear orders", "method": {"name": "r²SCAN+U (U = 2.4 eV on Ni and 1.7 eV on Mn)", "program": "dft", "known_error": "On oxides and halides with a U in our tests, it told rightly whether a magnet has a net moment or is an antiferromagnet in 158 of 184, missed measured ordered moments by 0.3 μB on average, and gave an order to 10 of 11 that really have none. Its competing phases and elements may have used any of our builds. Put on one zero, their energies agreed within 0.13 meV per atom in nine of ten, but about one magnetic run in fifty ended in another state."}, "notes": ["The moments are spins alone, and a site's is that within a sphere whose radius is about 0.4 of its atom's shortest bond.", "A label such as O5 counts that element's sites, in the structure's order.", "In our tests on oxides, the gap in r²SCAN with a U missed measured ones by 0.5 eV on average, and was about as often too wide as too narrow."], "caution": "Some of these results are doubtful; see the notes after them.", "structure": {"cell": {"a": 14.07, "b": 6.163, "c": 6.998}, "sites": [["Mg", "4c", 0.2172, 0.25, 0.1085], ["Ni", "4a", 0, 0, 0], ["Mn", "4c", 0.1205, 0.25, 0.6494], ["P", "4c", 0.3032, 0.25, 0.6022], ["P", "4c", 0.4318, 0.25, 0.1317], ["O", "4c", 0.0015, 0.25, 0.5312], ["O", "4c", 0.0615, 0.25, 0.865], ["O", "4c", 0.2284, 0.25, 0.4383], ["O", "4c", 0.2374, 0.25, 0.785], ["O", "4c", 0.4836, 0.25, 0.3213], ["O", "8d", 0.1392, 0.5584, 0.6203], ["O", "8d", 0.1395, 0.5399, 0.1051]], "relaxed_in": "r²SCAN+U (U = 2.4 eV on Ni and 1.7 eV on Mn)", "starting_structure": "a calculated one from the Materials Project"}, "values": {"magnetic_order": "ferrimagnetic", "kind_of_order_is_decided_in_this_method": false, "net_moment_μB_per_formula_unit": 1.0, "magnetisation_T": 0.077, "site_moments_μB": {"Ni": -1.69, "Mn": 2.33, "O5": -0.04}, "list_of_orders": [{"order": "the ground state's order (spins opposed in none of the Ni–Ni pairs at 3.08 Å, all of the Mn–Ni pairs at 3.36 Å, none of the Mn–Mn pairs at 5.04 Å, all of the Mn–Ni pairs at 5.65 Å and none of the Mn–Mn pairs at 5.92 Å)", "energy_meV_per_magnetic_atom": -53}, {"order": "spins opposed in none of the Ni–Ni pairs at 3.08 Å, all of the Mn–Ni pairs at 3.36 Å, all of the Mn–Mn pairs at 5.04 Å, half of the Mn–Ni pairs at 5.65 Å and half of the Mn–Mn pairs at 5.92 Å", "energy_meV_per_magnetic_atom": -53}, {"order": "spins opposed in none of the Ni–Ni pairs at 3.08 Å, all of the Mn–Ni pairs at 3.36 Å, none of the Mn–Mn pairs at 5.04 Å, none of the Mn–Ni pairs at 5.65 Å and all of the Mn–Mn pairs at 5.92 Å", "energy_meV_per_magnetic_atom": -51}, {"order": "spins opposed in all of the Ni–Ni pairs at 3.08 Å, half of the Mn–Ni pairs at 3.36 Å, all of the Mn–Mn pairs at 5.04 Å, half of the Mn–Ni pairs at 5.65 Å and none of the Mn–Mn pairs at 5.92 Å", "energy_meV_per_magnetic_atom": -30}, {"order": "parallel spins", "energy_meV_per_magnetic_atom": 0}]}, "ground_state": {"method": "r²SCAN+U", "program": "dft", "energy_above_hull_meV_per_atom": 55}, "notes_on_the_results": {"notes": ["By their coarse meshes of k-points, the list's energies can be several meV off.", "The magnetic order is undecided, since the lowest states are too close to rank with confidence. One of them has opposed spins and no net moment, and the values are for another. Spins are parallel out to 3.08 Å, and opposed in all of the Mn–Ni pairs at 3.36 Å.", "This is the lowest state found from 40 collinear starts. The list's distances and energies, per Ni or Mn atom, are from rougher runs with fewer k-points, on one structure close to the final one. With the two compared states relaxed and with the full k-points, this state lies 45 meV per Ni or Mn atom below parallel spins. The gap depends on the order: in r²SCAN+U and on the same k-points, another state, with opposed spins and no net moment, has a gap that is 0.19 eV wider. The list leaves out further states, from −29 up."]}}